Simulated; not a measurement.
{"formula": "NaCeScCl6", "space_group": "C2/c", "property": "relaxed structure and formation energy", "method": {"name": "r²SCAN+U (U = 1 eV on Ce)", "program": "dft", "known_error": "On oxides and halides of Ce and uranium in our tests, it missed measured formation enthalpies by 0.04 eV per atom on average."}, "notes": ["A learned potential took the relaxation's first steps, and DFT finished it. No distortion of lower symmetry was looked for, except any that an order of spins or orbitals brings, so the crystal may be unstable against one.", "The hull is built from a list of measured and predicted phases of these elements, in the same method. Most of those were relaxed by a learned potential and then loosely by DFT, which in a few left the potential's cell as it was.", "The energies of the metals with a U, and of O₂, F₂ and Cl₂, each have a shift that is fitted to measured formation enthalpies.", "A label such as Cl1 counts that element's sites, in the structure's order.", "The formation energy is relative to bcc Na, Ce's fitted energy, hcp Sc (ferromagnetic in r²SCAN, unlike the real metal; the moments lower that metal by about 40 meV per Sc atom) and Cl₂'s fitted energy.", "Our list of phases has no other structure of this formula, so none was compared.", "The electrons with a U may settle in several states, and this is the lowest that a search found in this cell. The moment on Ce is the spin alone, without the orbital moment, which opposes the spin and is usually larger.", "r²SCAN+U can choose the wrong magnetic order, or give one to a crystal that really has none."], "caution": "Some of these results are doubtful; see the notes after them.", "values": {"formation_energy_eV_per_atom": -2.372, "energy_above_hull_meV_per_atom": 42, "band_gap_eV": 0.46, "gap_is_direct": false, "least_direct_gap_eV": 0.54, "density_g_per_cm3": 2.82, "volume_Å3_per_atom": 27.58, "magnetic_order": "ferromagnetic", "kind_of_order_is_decided_in_this_method": false, "net_moment_μB_per_formula_unit": 2.0, "dimensions_of_bonding": 3, "is_polar": false, "nearest_neighbours_Å": {"Sc–Cl": 2.54, "Ce–Cl": 2.78, "Na–Cl": 2.83}, "neighbours": {"Na": "6 Cl (4 at 2.83 and 2 at 2.86 Å) [NaCl₆ octahedron]", "Ce": "6 Cl (2 at 2.78, 2 at 2.81 and 2 at 2.87 Å) [CeCl₆ octahedron, angles 78 to 97°]", "Sc": "6 Cl (2 at 2.54, 2 at 2.55 and 2 at 2.62 Å) [ScCl₆ octahedron, angles 86 to 100°]", "Cl1": "1 Sc at 2.62 Å, 1 Ce at 2.81 Å and 1 Na at 2.83 Å", "Cl2": "1 Sc at 2.54 Å, 1 Ce at 2.78 Å and 1 Na at 2.83 Å", "Cl3": "1 Sc at 2.55 Å, 1 Na at 2.86 Å and 1 Ce at 2.87 Å"}, "shortest_distances_of_other_pairs_Å": {"Ce–Sc": 3.63}, "lowest_mixture_of_other_formulas": [{"formula": "NaCe2Cl6", "space_group": "P-3", "share_of_atoms": 0.5, "formation_energy_eV_per_atom": -2.54, "structure_is_by_analogy": true}, {"formula": "NaSc2Cl6", "space_group": "P-31c", "share_of_atoms": 0.5, "formation_energy_eV_per_atom": -2.289, "structure_is_by_analogy": true}], "energy_above_that_mixture_meV_per_atom": 42}, "structure": {"cell": {"a": 6.91, "b": 11.62, "c": 12.365, "beta": 91.04}, "sites": [["Na", "4a", 0, 0, 0], ["Ce", "4e", 0, 0.3457, 0.25], ["Sc", "4e", 0, 0.6577, 0.25], ["Cl", "8f", 0.1513, 0.1791, 0.6322], ["Cl", "8f", 0.1581, 0.4833, 0.6213], ["Cl", "8f", 0.193, 0.1675, 0.1326]], "relaxed_in": "r²SCAN+U (U = 1 eV on Ce)", "before_relaxation": {"source": "a calculated one from the Alexandria database", "space_group": "P-31c", "cell": {"a": 6.832, "c": 12.663}, "sites": [["Na", "2b", 0, 0, 0], ["Ce", "2c", "1/3", "2/3", 0.25], ["Sc", "2d", "2/3", "1/3", 0.25], ["Cl", "12i", 0.0279, 0.3595, 0.6314]]}}, "notes_on_the_results": {"notes": ["Another state ties with parallel spins, which are shown by convention.", "The crystal's relaxation began in space group P-31c with 18 atoms in the primitive cell, and didn't keep that symmetry.", "Through its 6 Cl, Na shares corners with 6 Ce and 6 Sc. Through its 6 Cl, Ce shares edges with 3 Sc, and corners with 6 Na. Through its 6 Cl, Sc shares edges with 3 Ce, and corners with 6 Na.", "The magnetic order is undecided, since the lowest states are too close to rank with confidence.", "The gap depends on the order: in r²SCAN+U and on the same k-points, another state, with opposed spins and no net moment, has a gap that is 0.10 eV wider.", "Occupations of the f shells' natural orbitals, out of 1 for each spin, with U = 1 eV on Ce: Ce, majority 1.00, 0.22, 0.02 × 2, 0.01 × 3 and minority 0.02, 0.01 × 3, 0.00 × 3.", "The band gap is indirect, from Γ to a point near k = (0.54, 0.21, −0.46). Both edges of the gap belong to the majority spin. The least direct gap within one spin lies at a point near k = (0.37, 0.04, −0.46). Here k is in the reciprocal axes of the conventional cell.", "The crystal has moments on Sc, which has no U, and in our tests on such compounds the gap in r²SCAN+U was typically a third of HSE06's."]}, "run_times": {"relaxation_and_ground_state": ["The learned potential PET-MAD, first guess at the structure, which DFT may not use (18 atoms): 18 s on 4 vCPUs (AMD EPYC).", "r²SCAN+U single point, 7 runs (18 atoms): from 48 s (12 k-points, spin-polarised, light settings) to 7.5 min (32 k-points, spin-polarised) on 4 vCPUs (Intel Xeon), summing to 20 min.", "r²SCAN+U single point, 30 runs (spin-polarised): from 19 s (18 atoms, 32 k-points, light settings) to 3.4 min (36 atoms, 48 k-points) on 16 vCPUs, summing to 27 min.", "r²SCAN+U search for the lowest filling of the orbitals, 3 runs (18 atoms, spin-polarised, light settings): from 56 s (9 k-points) to 19 min (12 k-points) on 4 vCPUs (Intel Xeon), summing to 29 min.", "r²SCAN+U relaxation, 5 runs (18 atoms, spin-polarised): from 2.1 min (42 k-points, 4 steps) to 10 min (48 k-points, 9 steps) on 16 vCPUs (Intel Xeon), summing to 28 min.", "r²SCAN+U single point with band energies, 2 runs (18 atoms, 96 k-points, spin-polarised): 96 s (bands at 49 k-points) and 1.8 min (bands at 79 k-points) on 16 vCPUs (Intel Xeon).", "Together these used 19 vCPU-hours."]}}